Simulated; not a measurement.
{"formula": "Hf3SiO8", "space_group": "I-42m", "property": "point defect", "of": {"defect": "N on O's site", "site": ["O", "8i", 0.2026, 0.2026, 0.4162]}, "method": {"name": "HSE06 supercell at one k-point, with the atoms held where r²SCAN left them after a search in PBEsol, and corrected for its size", "program": "VASP 6.6.1, with our DFT code for the band gap and the permittivities, and pydefect 0.10.1 for the correction", "known_error": "Only two deep acceptors' levels were checked, which were 0.06 and 0.13 eV deeper than measured."}, "notes": ["The remaining notes are on the crystal's structure and ground state.", "The gap in r²SCAN is typically 20 to 30% too narrow, by our tests."], "caution": "Some of these results are doubtful; see the notes after them.", "structure": {"cell": {"a": 4.934, "c": 10.405}, "sites": [["Hf", "2a", 0, 0, 0], ["Hf", "4d", 0, 0.5, 0.25], ["Si", "2b", 0, 0, 0.5], ["O", "8i", 0.19, 0.19, 0.1614], ["O", "8i", 0.2026, 0.2026, 0.4162]], "relaxed_in": "r²SCAN", "starting_structure": "an ordered model of a disordered alloy, made by putting other elements into a structure from the Materials Project or the Crystallography Open Database and relaxing it with the learned potential PET-OMat"}, "values": {"host_band_gap_eV": 6.32, "stable_charges": null, "transition_levels": [{"charges": "+3/+2", "above_valence_band_eV": 1.33, "below_conduction_band_eV": 4.99}, {"charges": "+2/0", "above_valence_band_eV": null, "below_conduction_band_eV": null}, {"charges": "0/-1", "above_valence_band_eV": 1.91, "below_conduction_band_eV": 4.41}]}, "ground_state": {"method": "r²SCAN", "program": "our DFT code", "energy_above_hull_meV_per_atom": 58, "magnetic_order": "none"}, "notes_on_the_results": {"notes": ["Charges from +3 to −1 were calculated, in a supercell of 96 atoms whose images lie 9.9 Å apart. There, at one mean-value k-point, away from Γ, VASP relaxed 14 defect structures with PBEsol, and then, with r²SCAN, the best at each charge that the defect held. A relaxation stops, often at its first step in the second functional, once it is predicted to gain under 4 meV more in the first or 8 meV in the second, and that gain is counted. One that runs out of steps may have up to 50 meV left. The size correction (after Kumagai and Oba) uses a static permittivity of 15 to 22 by axis. Of two sites it is on the one that is lowest at a charge of −1, by 0.57 eV in PBEsol. Its other charges were started only there, and on another site its levels may differ.", "VASP then ran HSE06 on five of the defect's structures and on the perfect cell, with the atoms held. Those are the states that were stable in r²SCAN or might become so, and the hybrid hasn't tested any other charge. The valence-band top is the perfect cell's highest level, moved by r²SCAN's step from its k-point to the true top, and the gap of 6.3 eV is HSE06's by our DFT code. These values leave out spin–orbit coupling, which hardly changes the ground state's gap.", "The study in r²SCAN has these doubts. The closed shell at a charge of +1 came out unstable beside a stable open one, from whose structure it wasn't started. So a lower form or spin of it may have been missed, and its energy and levels aren't settled. The hybrid ran only on its structures, so a level beside a charge of +1 isn't settled here either.", "As the Fermi level rises through the gap, the defect's charge seems to go from +3 to +2, then 0, then −1. (+3/+2) lies 1.33 eV above the valence-band top and 4.99 eV below the conduction-band bottom. (+2/0) isn't settled, and came out 1.83 eV above the valence-band top and 4.48 eV below the conduction-band bottom. It takes more than one electron at once (negative U), and there the charge +1 lies 0.16 eV higher. (0/−1) lies 1.91 eV above the valence-band top and 4.41 eV below the conduction-band bottom.", "Counting from the valence-band top, the study from r²SCAN's energies, in the same gap, has (+3/+2) at 1.19 eV; (+2/0) at 1.67 eV; (0/−1) at 1.92 eV. Not all of that study's levels are settled.", "At a charge of −1, it has 1 Si at 1.70 Å and 3 Hf at 2.16 to 2.32 Å, where O had 1 Si at 1.66 Å and 3 Hf at 2.25 to 2.48 Å. At a charge of 0, with one unpaired electron and 72% of the atoms' spin on one N, it has 1 Si at 1.73 Å and 2 Hf at 2.25 to 2.30 Å, where O had 1 Si at 1.66 Å and 3 Hf at 2.25 to 2.48 Å (of which 1 Hf is now 2.82 Å away). At a charge of +2, with one unpaired electron and 74% of the atoms' spin on one N, it has 1 O at 1.42 Å and 1 Hf at 2.28 Å, where O had 1 Si at 1.66 Å and 3 Hf at 2.25 to 2.48 Å (of which 2 Hf are now 3.12 to 3.26 Å away and 1 Si is now 1.89 Å away), and lies 1.0 Å off the site. At a charge of +3, it has 2 O at 1.45 to 1.53 Å and 1 Hf at 2.48 Å, where O had 1 Si at 1.66 Å and 3 Hf at 2.25 to 2.48 Å (of which 2 Hf are now 3.15 to 3.53 Å away and 1 Si is now 1.86 Å away), and lies 1.2 Å off the site.", "At a charge of +3, HSE06 leaves a force of 0.7 eV/Å, net of any in the perfect cell, on an atom, so that state might gain up to some tenths of an eV by relaxing.", "No charge more positive than +3 was calculated, though it may reach one, so a level may be missing. Only the nearest neighbours are listed, so longer bonds may be left out.", "HSE06 often makes so wide a gap too narrow, by a few tenths of an eV or, in the widest, by over 2 eV, so levels may lie further from one edge or both than is given, and one just inside the true gap may be missed."]}, "run_times": {"this_property": ["Our DFT code, HSE06 single point with band energies (12 atoms, 75 k-points, bands at 5 k-points): 48 s on 16 vCPUs (AMD EPYC).", "Our DFT code, r²SCAN single point with band energies (12 atoms, 147 k-points, bands at 4 k-points): 10 s on 4 vCPUs (AMD EPYC).", "Our DFT code, r²SCAN DFPT Γ-point phonons, permittivity and Born charges with their ground state (12 atoms, 75 k-points, further k-points of its own for the field's response): 17 s on 16 vCPUs (AMD EPYC).", "pydefect, finite-size charge corrections, 19 runs: 2 to 3 s each on 4 vCPUs, summing to 43 s.", "Its runs, timed or not, include those on the perfect crystal, and the semilocal search for the defect's structures."]}}